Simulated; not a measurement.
{"formula": "WSe2", "space_group": "P-6m2", "property": "phonon spectrum", "method": {"name": "harmonic phonons by finite displacements in r²SCAN+rVV10", "program": "Our DFT code for the forces and phonopy 4.13 for the interpolation, with our own scripts for the force constants and sums", "known_error": "In our tests of r²SCAN, 11 of 136 crystals with a measured structure had an imaginary mode, and in 7 crystals whose lowest mode was at 20i to 73i cm⁻¹, VASP's lay within 9 cm⁻¹ of it."}, "notes": ["The force constants are from frozen waves at 4 distinct wavevectors, on a superlattice that is at least 6 Å across.", "The LO–TO splitting is from Born charges and ε∞ found by perturbation theory in our DFT code with r²SCAN.", "The zone's boundary is listed only where a wave doubles the cell.", "The dispersion's lines are in the reciprocal axes of the conventional cell, and run from Γ up to the wave that doubles the primitive cell. A point with * is interpolated, which is least sure for the lowest branches, and can make a real mode imaginary. At ζ = 0 the longitudinal modes have their shift for that direction. On a superlattice under 10 Å across, a low mode with * can be off by half or more, as one was in our test of HfVGe.", "A negative frequency is an imaginary one.", "The values leave out spin–orbit coupling.", "The remaining notes are on the crystal's structure and ground state.", "The gap in r²SCAN+rVV10 is typically 20 to 30% too narrow, by our tests."], "caution": "Some of these results are doubtful; see the notes after them.", "structure": {"cell": {"a": 3.299, "c": 20.329}, "sites": [["W", "1a", 0, 0, 0], ["W", "2h", "1/3", "2/3", 0.3234], ["Se", "2g", 0, 0, 0.2415], ["Se", "2g", 0, 0, 0.4053], ["Se", "2h", "1/3", "2/3", 0.0819]], "relaxed_in": "r²SCAN+rVV10", "starting_structure": "a calculated one from the Alexandria database"}, "values": {"has_imaginary_modes": true, "most_imaginary_frequency_cm-1": -8, "most_imaginary_at": "A", "highest_frequency_cm-1": 310, "optical_frequencies_at_gamma_cm-1": [4, 4, 19, 19, 29, 32, 174, 174, 175, 175, 176, 176, 248, 248, 248, 248, 248, 248, 252, 252, 254, 308, 310, 310], "frequencies_at_zone_boundary_cm-1": {"A": [-8, -8, 11, 11, 16, 18, 18, 19, 36, 175, 175, 175, 175, 176, 176, 248, 248, 248, 248, 248, 248, 251, 253, 254, 309, 309, 310], "L": [98, 99, 101, 123, 123, 127, 129, 131, 131, 193, 193, 195, 212, 213, 217, 231, 232, 232, 241, 242, 242, 259, 259, 259, 265, 266, 266], "M": [99, 99, 101, 122, 125, 126, 130, 130, 132, 193, 194, 194, 211, 215, 216, 231, 232, 232, 241, 242, 242, 259, 259, 259, 265, 266, 266]}, "dispersion_cm-1": {"(ζ, 0, 0)": {"ζ = 0": [0, 0, 0, 4, 4, 19, 19, 29, 32, 174, 174, 175, 175, 176, 176, 248, 248, 248, 248, 248, 250, 252, 252, 254, 308, 310, 310], "ζ = 1/4*": [68, 68, 71, 74, 77, 78, 100, 100, 101, 184, 185, 185, 202, 203, 204, 227, 227, 228, 245, 245, 246, 267, 267, 269, 284, 284, 284], "ζ = 1/2": [99, 99, 101, 122, 125, 126, 130, 130, 132, 193, 194, 194, 211, 215, 216, 231, 232, 232, 241, 242, 242, 259, 259, 259, 265, 266, 266]}, "(ζ, ζ, 0)": {"ζ = 0": [0, 0, 0, 4, 4, 19, 19, 29, 32, 174, 174, 175, 175, 176, 176, 248, 248, 248, 248, 248, 250, 252, 252, 254, 308, 310, 310], "ζ = 1/3*": [125, 126, 127, 128, 129, 130, 138, 138, 139, 204, 206, 206, 210, 211, 211, 213, 214, 214, 245, 245, 246, 253, 253, 253, 266, 267, 268], "ζ = 1/2": [99, 99, 101, 122, 125, 126, 130, 130, 132, 193, 194, 194, 211, 215, 216, 231, 232, 232, 241, 242, 242, 259, 259, 259, 265, 266, 266]}, "(0, 0, ζ)": {"ζ = 0": [0, 0, 0, 4, 4, 19, 19, 29, 32, 174, 174, 175, 175, 176, 176, 248, 248, 248, 248, 248, 248, 252, 252, 254, 309, 310, 310], "ζ = 1/4*": [-7, -7, 9, 9, 9, 19, 19, 25, 34, 174, 174, 175, 175, 176, 176, 248, 248, 248, 248, 248, 248, 251, 253, 254, 309, 310, 310], "ζ = 1/2": [-8, -8, 11, 11, 16, 18, 18, 19, 36, 175, 175, 175, 175, 176, 176, 248, 248, 248, 248, 248, 248, 251, 253, 254, 309, 309, 310]}}, "density_of_states": {"bin_width_cm-1": 20, "percent_of_modes": [0, 1, 2, 4, 6, 9, 11, 0, 1, 10, 13, 9, 16, 15, 2, 1], "percent_imaginary": "<0.1"}, "mean_frequency_cm-1": null, "zero_point_energy_meV_per_atom": null, "vibrational_entropy_J_per_K_mol_atoms": null, "isochoric_heat_capacity_J_per_K_mol_atoms": null}, "measured": ["Measured on WSe2 (P63/mmc): highest zone-centre phonon 310 cm⁻¹ (resonant Raman scattering)."], "ground_state": {"method": "r²SCAN+rVV10", "program": "our DFT code", "energy_above_hull_meV_per_atom": 9, "magnetic_order": "none"}, "notes_on_the_results": {"notes": ["There are imaginary modes at 1 of the 4 wavevectors that were calculated. The lowest calculated mode is 8i cm⁻¹ at A. It has 54% of its kinetic energy on W and 46% on Se, and moves the atoms mostly perpendicular to c. So the crystal would probably distort at 0 K, unless zero-point motion prevents it. Heat can make such a structure stable, which harmonic phonons can't show.", "The optical frequencies at Γ are without the shift of the longitudinal modes, which takes none above the highest.", "The sums over the modes don't count as values, since they need every mode to be real. With every imaginary mode taken as a real one of the same size, the sums over the zone give a mean frequency of 190 cm⁻¹, a zero-point energy of 35.3 meV per atom, and at 298 K an entropy of 30.6 and a heat capacity of 23.1 J/(K·mol of atoms). The lowest gap in the spectrum runs from 139 to 174 cm⁻¹.", "The remaining notes are on the crystal's structure and ground state.", "The crystal lies 9 meV per atom above another structure of this formula, a measured one (COD 9012193) in space group P6_3/mmc."]}, "run_times": {"this_property": ["Our DFT code, r²SCAN+rVV10 single point (9 atoms, 200 k-points): 38 s on 4 vCPUs (AMD EPYC).", "Our DFT code, r²SCAN+rVV10 single point, 33 runs: from 22 s (9 atoms, 200 k-points) to 42 s (18 atoms, 100 k-points) on 16 vCPUs (AMD EPYC), summing to 18 min.", "Our DFT code, r²SCAN DFPT permittivity and Born charges with their ground state (9 atoms, 128 k-points, 242-point k-mesh for the density and further k-points of its own for the field's response): 48 s on 16 vCPUs (AMD EPYC).", "phonopy, phonon spectrum and thermal properties from given force constants (9 atoms): 2 s on 4 vCPUs (Intel Xeon).", "phonopy, phonon density of states from given force constants (9 atoms): 1 s on 4 vCPUs (Intel Xeon).", "phonopy, phonon dispersion from given force constants (9 atoms): 1 s on 4 vCPUs (Intel Xeon).", "Together these used 5.0 vCPU-hours."]}}